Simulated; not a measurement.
{"formula": "ZrSi2", "space_group": "Cmcm", "property": "relaxed structure and ground state", "method": {"name": "BEEF-vdW", "program": "VASP 6.6.1", "in_general": "The crystal is relaxed with density functional theory in VASP, a plane-wave PAW code, using BEEF-vdW, a nonlocal van der Waals functional that was trained on molecules, solids and surfaces, with spin. DFT starts from a learned potential's guess (PET-MAD or PET-OMat) where that lies near the starting structure, and from the starting structure too where the guess goes far. A few collinear magnetic orders are tried wherever a moment survives, and the relaxation keeps the starting symmetry unless such an order lowers it. All this is at 0 K, for perfectly ordered crystals, without zero-point energy, spin–orbit coupling or a Hubbard U. VASP gives the energies, forces and stresses, and our own optimiser moves the atoms and the cell, with the stress corrected for the finite cutoff."}, "values": {"volume_Å3_per_atom": 16.74, "density_g_per_cm3": 4.87, "formation_energy_eV_per_atom": -0.634, "band_gap_eV": 0.0, "magnetic_order": "none"}, "structure": {"cell": {"a": 3.699, "b": 14.791, "c": 3.673}, "sites": [["Zr", "4c", 0, 0.1054, 0.25], ["Si", "4c", 0, 0.4472, 0.25], ["Si", "4c", 0, 0.7497, 0.25]], "relaxed_in": "BEEF-vdW", "starting_structure": "a measured one from the Crystallography Open Database", "before_relaxation": {"space_group": "Cmcm", "cell": {"a": 3.706, "b": 14.735, "c": 3.672}, "sites": [["Zr", "4c", 0, 0.1054, 0.25], ["Si", "4c", 0, 0.4478, 0.25], ["Si", "4c", 0, 0.7504, 0.25]]}}, "measured": ["Measured at an unlisted temperature: a = 3.706 Å, b = 14.735 Å and c = 3.672 Å (Zatorska et al., Journal of Alloys and Compounds 346, 154, 2002; COD 1532424). The relaxed volume is 0.2% larger. In the measured cell, the relaxed fractional coordinates put every atom within 0.01 Å of its measured place."], "notes_on_the_results": {"notes": ["Relaxed ZrSi₂: space group Cmcm, 6 atoms in the primitive cell, 16.74 Å³ per atom, 4.87 g/cm³", "Neighbours: Zr has 10 Si (4 at 2.72, 4 at 2.82 and 2 at 2.98 Å) and 6 Zr (2 at 3.62, 2 at 3.67 and 2 at 3.70 Å). Si1 has 2 Si at 2.41 Å (99° apart) and 6 Zr (4 at 2.72 and 2 at 2.98 Å). Si2 has 4 Si at 2.61 Å and 4 Zr at 2.82 Å.", "Formation energy: −0.634 eV per atom, from hcp Zr (space group P6_3/mmc) and Si (space group Fd-3m).", "Magnetism: no moments. No lower state came from starting with parallel spins.", "Band gap (BEEF-vdW): none, so it is a metal. Its electrons could fill whole bands, but these overlap the next by at least 1.05 eV. The density of states at the Fermi level, averaged over about 0.1 eV, is 0.23 per eV per atom."]}, "run_times": {"this_calculation": ["VASP, BEEF-vdW single point, 4 runs (6 atoms): from 26 s (280 k-points, light settings) to 58 s (280 k-points, spin-polarised, light settings) on 16 vCPUs, summing to 2.7 min.", "The learned potential PET-OMat, finite-difference Hessian to precondition DFT's relaxation, 2 runs (6 atoms): 13 s each on 4 vCPUs (Intel Xeon).", "VASP, BEEF-vdW relaxation, 2 runs (6 atoms, 4 steps): 1.9 min (216 k-points) and 3.5 min (448 k-points) on 16 vCPUs (AMD EPYC).", "VASP, BEEF-vdW single point with band energies (6 atoms, 448 k-points, bands at 200 k-points): 2.6 min on 16 vCPUs (AMD EPYC).", "Together these used 2.9 vCPU-hours."]}}